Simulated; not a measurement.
{"formula": "BiTeI", "space_group": "P3m1", "property": "electric field gradients and quadrupole couplings", "method": {"name": "r²SCAN+rVV10", "program": "dft", "known_error": "In our tests on 74 crystals, 83 quadrupole couplings of various elements lay typically 10% from the measured ones, and within 25% four times in five, though small ones can be far off."}, "notes": ["The gradients are for atoms at rest. Vzz is the tensor's principal value of largest size. A coupling is the size of eQVzz/h, for the isotope's tabulated quadrupole moment Q (Stone, IAEA, INDC(NDS)-0833, 2021, and for Bi arXiv:2503.19488). The gradients are calculated with harder PAW data than usual, which can change the gradients at elements other than Bi by about a tenth.", "Spin–orbit coupling is left out, which can move the gradients at and beside Bi, Te and I. In our tests it moved some heavy elements' by next to nothing, and Bi's in Bi₂Se₃ by over half.", "The remaining notes are on the crystal's structure and ground state.", "The ground state's two gaps alone don't show whether spin–orbit coupling has inverted the bands.", "Without spin–orbit coupling, the gap in r²SCAN+rVV10 of a compound of Pb, Bi or Po can be far wider than the real one, as it is in PbTe and Bi₂Te₃.", "With spin–orbit coupling a gap in r²SCAN+rVV10 is usually too narrow, unless the bands are inverted, so it needn't be nearer the real one than the gap without."], "values": {"sites": {"Bi": {"Vzz_1e21_V_per_m2": 4.75, "asymmetry": 0.0, "Vzz_axis": "along c", "isotope": "209Bi", "quadrupole_coupling_size_MHz": 48.5, "highest_NQR_line_MHz": 8.09}, "Te": {"Vzz_1e21_V_per_m2": -6.53, "asymmetry": 0.0}, "I": {"Vzz_1e21_V_per_m2": 12.3, "asymmetry": 0.0, "isotope": "127I", "quadrupole_coupling_size_MHz": 205, "highest_NQR_line_MHz": 61.5}}}, "structure": {"cell": {"a": 4.357, "c": 7.012}, "sites": [["Bi", "1a", 0, 0, 0], ["Te", "1b", "1/3", "2/3", 0.2426], ["I", "1c", "2/3", "1/3", 0.7005]], "relaxed_in": "r²SCAN+rVV10", "starting_structure": "a calculated one from the Materials Project"}, "ground_state": {"method": "r²SCAN+rVV10", "program": "dft", "energy_above_hull_meV_per_atom": 0, "magnetic_order": "none"}, "notes_on_the_results": {"notes": ["By Löwdin's projections, Bi's p orbital along the axis of Vzz holds 0.82 electrons, and the two across it 0.85 each on average. These counts move charge from anions to cations, so they compare only between sites with like neighbours, and to about 0.03 electron. In our tests an imbalance of under 0.2 electron followed the gradient poorly."]}, "run_times": {"this_property": ["r²SCAN+rVV10 single point with electric field gradients (3 atoms, 450 k-points, 800 eV cutoff): 22 s on 4 vCPUs (AMD EPYC).", "r²SCAN+rVV10 single point (3 atoms, 450 k-points): 13 s on 4 vCPUs (AMD EPYC).", "Together these used 2.3 vCPU-minutes."]}}